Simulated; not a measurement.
{"subject": "a clean grain boundary", "material": "HfO2 (monoclinic)", "boundary": "(012) twin boundary", "method": "Plane-wave PAW DFT in our DFT code, at 0 K, without vibrations or spin–orbit coupling. The cell is a periodic bicrystal of 156 atoms, with two equivalent boundaries about 16 Å apart. r²SCAN relaxed its atoms (to 0.01 eV/Å, from a shaken start in place of the program's test for saddles) and its third vector, with the other two held at r²SCAN's bulk lattice. The boundary's energy is the bicrystal's excess over the perfect crystal, on the same k-points in the plane. The work of separation is the energy to part one boundary into two faces in 2 times its repeat, so it has no plastic work and no larger reconstruction. The faces are as the cut leaves them, and may keep part of the boundary. r²SCAN relaxed the faces on a coarser mesh, and their energy is on one as fine as the bicrystal's. The values in HSE06 and PBEsol are single points on r²SCAN's structures, scaled evenly to each method's own bulk volume. The bicrystal's mesh has 8 k-points (5 in HSE06), a Gaussian smearing of 0.01 eV is extrapolated to none, and the smooth cutoff's middle is 540 eV in r²SCAN, 510 eV in HSE06 and 510 eV in PBEsol. The search for lower electronic states was on for these energies.", "search": "Potentials only proposed the structures. 4,414 trials, many with annealing, varied the grains' slide and the boundary's number of atoms, in one coincidence cell alone, at the crystal's own composition. Most ran on the learned potential NEP89, and the learned potential PET-MAD ranked the best. The first two searches, which were independent, ended on the same energy. r²SCAN relaxed 3 candidates, and this is the lowest that ended soundly, or the simplest within 0.003 J/m² plus 0.7% of it. The cut is the weakest that the potential found among 102 flat and wavy ones, with the two weakest compared in r²SCAN.", "lab_check": "Too few measurements could be compared to pass or fail our energies of oxides' boundaries. The mean error of r²SCAN was 0.83 J/m² for 2 loosely measured polycrystals, MgO and Al₂O₃ (45% of their size). Two or three ordered boundaries stood for each.", "our_tests": "These are of samples from all our crystals. Of 62 boundaries searched again, about three times as long and from other seeds, 4 fell by 3 to 5% in energy and no other by over 1%. In 30, grains 1.7 times as thick changed the energy by 1.3% on average (at most 6.5%), and the excess volume by 0.03 Å (10% of its mean). Relaxing 13 again, with no symmetry and the program's own tolerances and test for saddles, left 12 within 0.5%, while one grain of the other transformed. On six, VASP's r²SCAN was within 3% of our DFT code's in the work of separation, and in the energy within 4%, or 0.003 J/m² for a twin of 0.02.", "doubts": ["Its work of separation is an upper bound, as a larger repeat or a further search may find a weaker cut.", "Some of these results are doubtful; see the notes after them."], "geometry": {"relation": "The upper grain is the lower one turned by 180° about the boundary's normal.", "disorientation_deg": 126, "lower_grain's_directions": {"x": "[100]"}, "r²SCAN_lattice_constants_A": [5.113, 5.182, 5.295], "r²SCAN_beta_deg": 99.5, "space_group": "P2₁/c", "in_series": ["twins by 180° about the boundary's normal"]}, "boundary_energy_J_m2": {"r²SCAN": 1.584, "HSE06": 1.518, "PBEsol": 1.559}, "r²SCAN_plain_faces": {"about": "r²SCAN relaxed the perfect crystal's slab, 14 Å thick or more and in its smallest repeat, at the flat cut on this plane that the potential found weakest. Where the grains' planes differ, it's the mean of their two slabs. Those faces may be polar, and then lie far above the reconstructed ones that a real crystal would have. The work to those faces is the work of that cleaving less the boundary's energy.", "work_of_cleaving_the_perfect_crystal_J_m2": 3.74, "work_of_separation_to_those_faces_J_m2": 2.16}, "r²SCAN_form": {"about": "A bond joins unlike atoms within 2.81 Å, so any between like atoms go uncounted. An atom is disturbed if its nearest shells, of twelve or more atoms, lie, as a root mean square, over a tenth of the shortest bond from their places in either grain. A hole's radius is the distance from its middle to the nearest nucleus. Counts are for one boundary.", "excess_volume_A3_per_A2": 0.61, "repeat_in_coincidence_cells": 1, "repeat's_area_A2": 59.3, "the_boundary's_plane_is": "a glide plane", "disturbed_atoms_per_nm2": 97.7, "net_bonds_missing_per_nm2": 10.1, "bonds_cut_in_separation_per_nm2": 18.5, "shortest_distances_A": {"bicrystal": {"Hf–Hf": 3.04, "Hf–O": 2.01, "O–O": 2.5}, "bulk": {"Hf–Hf": 3.31, "Hf–O": 2.04, "O–O": 2.53}}, "roomiest_hole's_radius_A": {"bicrystal": 2.36, "bulk": 2.03}}, "r²SCAN_sites": {"about": "The 12 most disturbed of the boundary's unlike sites, and then the bulk's. The bulk's charges and moments are each element's mean.", "columns": ["element", "height_over_the_boundary_A", "in_each_repeat", "bonds", "shortest_bond_A", "mean_bond_A", "voronoi_volume_A3", "bader_charge_e"], "rows": [["O", 0.72, 2, 3, 2.02, 2.08, 13.5, -1.34], ["Hf", 0.82, 2, 6, 2.01, 2.06, 9.4, 2.65], ["O", 0.51, 2, 3, 2.07, 2.09, 16.5, -1.36], ["O", 0.25, 2, 4, 2.14, 2.26, 13.3, -1.4], ["O", 0.75, 2, 3, 2.08, 2.1, 14.3, -1.33], ["O", 1.82, 2, 3, 2.06, 2.08, 13.5, -1.34], ["Hf", 2.29, 2, 6, 2.01, 2.1, 10.2, 2.71], ["Hf", 1.0, 2, 7, 2.08, 2.17, 9.5, 2.7], ["Hf", 1.55, 2, 6, 2.02, 2.14, 10.1, 2.75], ["O", 1.77, 2, 3, 2.06, 2.1, 14.7, -1.35], ["O", 2.64, 2, 4, 2.01, 2.16, 12.0, -1.38], ["O", 3.33, 2, 3, 2.06, 2.11, 13.8, -1.36], ["Hf", "bulk", null, 7, 2.04, 2.15, 9.2, 2.73], ["O", "bulk", null, 4, 2.14, 2.2, 12.2, -1.36], ["O", "bulk", null, 3, 2.04, 2.08, 13.2, -1.36]]}, "band_edges_eV": {"about": "The bicrystal's levels are of its sampled k-points alone, which can miss their extremes by tenths of an eV, and a level within about 0.05 eV of an edge can't be told from it. The grains' edges are the perfect crystal's, aligned by the potentials at the atoms in their middles, and where the grains differ, the edge nearer to midgap is taken, and their offset alone narrows the cell's gap. A level beyond its edge, or a gap wider than the crystal's, comes from that sampling or the thin grains, and means only that no level was found in the gap there.", "r²SCAN": {"gap": 4.63, "the_perfect_crystal's_gap": 4.59, "highest_filled_level_over_the_valence_edge": -0.12, "lowest_empty_level_over_the_conduction_edge": -0.08}, "HSE06": {"gap": 5.75, "the_perfect_crystal's_gap": 5.72, "highest_filled_level_over_the_valence_edge": -0.15, "lowest_empty_level_over_the_conduction_edge": -0.12}, "PBEsol": {"gap": 4.08, "the_perfect_crystal's_gap": 3.97, "highest_filled_level_over_the_valence_edge": -0.12, "lowest_empty_level_over_the_conduction_edge": 0.0}}, "r²SCAN_other_forms": [{"repeat_in_coincidence_cells": 1, "boundary_energy_J_m2": 1.604, "excess_volume_A3_per_A2": 0.35}, {"repeat_in_coincidence_cells": 1, "boundary_energy_J_m2": 1.623, "excess_volume_A3_per_A2": 0.45}], "r²SCAN_structure": {"about": "The relaxed bicrystal, in Cartesian Å. One boundary lies at z = 15.76, and the other at about 0.", "cell": [[5.113, 0.0, 0.0], [0.871, 11.605, 0.0], [0.0, 0.0, 31.528]], "atoms": ["O 3.80 8.26 0.25", "O 2.00 1.86 0.51", "O 4.61 11.10 0.72", "O 4.35 5.79 0.75", "Hf 0.35 0.55 0.82", "Hf 2.47 6.67 1.00", "Hf 5.22 9.20 1.55", "O 1.63 4.83 1.77", "O 1.75 10.41 1.82", "Hf 2.18 2.89 2.29", "O 1.00 7.44 2.35", "O 0.66 1.33 2.64", "Hf 5.02 5.40 2.75", "O 3.97 3.64 2.82", "O 3.42 6.71 2.93", "O 4.29 9.88 3.21", "O 3.06 1.25 3.33", "Hf 2.66 11.16 3.55", "O 1.12 3.49 3.97", "O 1.66 9.36 4.19", "Hf 4.67 2.08 4.32", "Hf 2.20 7.41 4.40", "O 0.63 5.96 4.66", "O 0.22 0.17 4.90", "Hf 5.11 9.79 5.28", "O 3.86 8.21 5.35", "O 3.51 11.10 5.46", "O 3.42 3.03 5.60", "O 3.00 5.84 5.64", "Hf 1.77 4.26 5.80", "O 0.66 2.28 6.26", "O 1.07 8.06 6.33", "Hf 4.62 6.69 6.61", "Hf 1.33 0.32 6.81", "O 5.33 4.78 7.11", "O 5.77 10.48 7.17", "Hf 4.21 2.83 7.58", "O 2.98 1.21 7.68", "O 2.58 4.10 7.77", "O 3.40 7.51 7.99", "O 3.00 10.39 8.09", "Hf 1.77 8.77 8.18", "O 0.22 1.12 8.59", "O 0.66 6.83 8.65", "Hf 4.65 11.28 8.95", "Hf 1.37 4.91 9.16", "O 4.91 3.55 9.43", "O 5.32 9.32 9.50", "Hf 4.22 7.35 9.97", "O 2.98 5.76 10.13", "O 2.57 8.57 10.17", "O 2.48 0.50 10.31", "O 2.13 3.40 10.41", "Hf 0.88 1.81 10.48", "O 5.77 11.43 10.86", "O 5.35 5.64 11.10", "Hf 3.79 4.20 11.36", "Hf 1.32 9.52 11.45", "O 4.33 2.25 11.57", "O 4.87 8.12 11.79", "Hf 3.32 0.45 12.21", "O 2.92 10.35 12.44", "O 1.70 1.72 12.55", "O 2.57 4.89 12.83", "O 2.01 7.96 12.94", "Hf 0.96 6.20 13.02", "O 5.32 10.27 13.13", "O 4.99 4.17 13.42", "Hf 3.80 8.72 13.47", "O 4.23 1.19 13.95", "O 4.36 6.78 13.99", "Hf 0.77 2.41 14.21", "Hf 3.51 4.94 14.77", "Hf 5.64 11.06 14.95", "O 1.64 5.82 15.01", "O 1.37 0.51 15.04", "O 3.99 9.75 15.26", "O 2.18 3.35 15.51", "O 4.74 3.35 16.01", "O 1.43 9.75 16.27", "O 3.93 0.51 16.49", "O 4.20 5.82 16.52", "Hf 3.08 11.06 16.58", "Hf 0.96 4.94 16.76", "Hf 3.32 2.41 17.32", "O 1.80 6.78 17.54", "O 1.67 1.19 17.58", "Hf 1.25 8.72 18.06", "O 2.43 4.17 18.11", "O 2.76 10.27 18.40", "Hf 3.52 6.20 18.51", "O 4.57 7.96 18.58", "O 5.13 4.89 18.69", "O 4.25 1.72 18.98", "O 5.48 10.35 19.09", "Hf 0.77 0.45 19.32", "O 2.31 8.12 19.74", "O 1.77 2.25 19.96", "Hf 3.87 9.52 20.08", "Hf 1.23 4.20 20.17", "O 2.79 5.64 20.43", "O 3.21 11.43 20.67", "Hf 3.43 1.81 21.04", "O 4.68 3.40 21.12", "O 5.03 0.50 21.22", "O 5.13 8.57 21.36", "O 5.54 5.76 21.40", "Hf 1.66 7.35 21.56", "O 2.76 9.32 22.03", "O 2.36 3.55 22.09", "Hf 3.92 4.91 22.37", "Hf 2.09 11.28 22.58", "O 3.22 6.83 22.88", "O 2.78 1.12 22.94", "Hf 4.33 8.77 23.35", "O 5.56 10.39 23.44", "O 0.85 7.51 23.54", "O 5.14 4.10 23.76", "O 0.43 1.21 23.85", "Hf 1.66 2.83 23.95", "O 3.21 10.48 24.36", "O 2.77 4.78 24.41", "Hf 3.89 0.32 24.71", "Hf 2.06 6.69 24.92", "O 3.63 8.06 25.20", "O 3.22 2.28 25.27", "Hf 4.32 4.26 25.73", "O 0.44 5.84 25.89", "O 0.86 3.03 25.93", "O 0.95 11.10 26.07", "O 1.30 8.21 26.18", "Hf 2.55 9.79 26.25", "O 2.78 0.17 26.63", "O 3.19 5.96 26.87", "Hf 4.76 7.41 27.13", "Hf 2.11 2.08 27.21", "O 4.21 9.36 27.34", "O 3.67 3.49 27.55", "Hf 5.22 11.16 27.97", "O 0.51 1.25 28.20", "O 1.73 9.88 28.32", "O 0.86 6.71 28.60", "O 1.42 3.64 28.71", "Hf 2.47 5.40 28.78", "O 3.22 1.33 28.89", "O 3.56 7.44 29.18", "Hf 4.74 2.89 29.24", "O 4.31 10.41 29.71", "O 4.18 4.83 29.75", "Hf 2.66 9.20 29.97", "Hf 5.03 6.67 30.53", "Hf 2.91 0.55 30.71", "O 1.79 5.79 30.77", "O 2.05 11.10 30.81", "O 4.55 1.86 31.02", "O 1.25 8.26 31.28"]}, "notes_on_the_results": {"doubts": ["Few or none of the search's random starts led straight to this form, so a lower one may well exist.", "The grains are distorted even in their middles (an atom's neighbours lie up to 0.25 Å from their places), so the two boundaries interact. ", "Its other forms may differ from it only in their grains' thickness.", "74% of the cell's atoms fit neither grain, so this is a wide layer, perhaps of another phase, whose energy needn't be a sharp boundary's and may depend on the cell."]}, "run_times": ["search for the boundary's low forms, on the learned potential NEP89 (in LAMMPS) and the learned potential PET-MAD, 4 runs: 1,717 to 2,188 s each on 16 vCPUs (AMD EPYC, Intel Xeon).", "r²SCAN relaxation of the bulk, in our DFT code (12 atoms): 27 s on 16 vCPUs (AMD EPYC).", "r²SCAN relaxation of one form of the boundary, with single points of it and of the perfect crystal, in our DFT code, 3 runs (156 to 168 atoms): 262 to 473 s each on 16 vCPUs (AMD EPYC, Intel Xeon 6975P-C, Intel Xeon Platinum 8375C).", "r²SCAN single points of the bicrystal and the perfect crystal, in our DFT code, 2 runs (156 atoms): 757 to 1,162 s each on 16 vCPUs (Intel Xeon).", "search for the weakest cut, on the learned potential PET-MAD, 2 runs (156 to 312 atoms): 274 to 542 s each on 16 vCPUs (AMD EPYC).", "r²SCAN relaxation and single point of the cleaved cell, in our DFT code, 2 runs (156 atoms): 495 to 967 s each on 32 vCPUs (AMD EPYC 9755, Intel Xeon).", "r²SCAN relaxation and single point of the cleaved cell, in our DFT code, 2 runs (312 atoms): 63 to 64 s each on one H100.", "HSE06 relaxation of the bulk, in our DFT code (12 atoms): 187 s on 16 vCPUs (AMD EPYC).", "HSE06 single points of the bicrystal and the perfect crystal, in our DFT code (156 atoms): 127 s on one H100.", "HSE06 single point of the cleaved cell, in our DFT code (312 atoms): 297 s on one H100.", "PBEsol relaxation of the bulk, in our DFT code (12 atoms): 27 s on 16 vCPUs (AMD EPYC).", "PBEsol single points of the bicrystal and the perfect crystal, in our DFT code (156 atoms): 404 s on 16 vCPUs (Intel Xeon).", "PBEsol single point of the cleaved cell, in our DFT code (312 atoms): 30 s on one H100.", "r²SCAN single points of the bicrystal and the perfect crystal, in our DFT code (168 atoms): 739 s on 32 vCPUs (AMD EPYC 9755).", "search for the perfect crystal's weakest flat cut, on the learned potential PET-MAD (84 atoms): 174 s on 8 vCPUs (AMD EPYC).", "r²SCAN relaxation and single point of the cleaved cell, in our DFT code (84 atoms): 409 s on 16 vCPUs (Intel Xeon)."]}